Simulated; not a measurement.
{"guest": "Pt", "face": "NiAl(110)", "about": "Pt in place of Ni, from the face inwards. That bears on whether it gathers at the face of a growing film of NiAl, or is buried in it. The face was cut from the crystal with a = 2.88 Å, with Al and Ni outermost.", "method": "Plane-wave PAW DFT in VASP 6.6.1, with its usual datasets at 450 eV. rev-vdW-DF2 made the structures, from the proposals of the learned potential PET-MAD. RPBE, BEEF-vdW and r²SCAN+rVV10 are single points on those, with all lengths scaled to each one's own lattice. The face is an ideal one, in a small cell with no other defect, and energies are electronic unless they say otherwise. The slab is Al36Ni36, 10.3 Å thick with its lowest 24 atoms held, in a cell of 0.70 nm² by 23.7 Å. Its k-mesh is 3×3 for structures and 4×4 shifted for energies, which are extrapolated from a Gaussian smearing of 0.2 eV, and have a dipole correction. The slab's runs have no spin, and each state was tested for a magnet from one start in rev-vdW-DF2. Against rev-vdW-DF2's, lengths are +1.3% in RPBE, +0.7% in BEEF-vdW, -0.7% in r²SCAN+rVV10. The guest is counted from solid Pt, and the atom that it replaces from ferromagnetic solid Ni, which needn't be in equilibrium with this compound.", "search": "One Ni atom was replaced in each of 3 of its planes. At each site, PET-MAD relaxed 32 starts up to 1.5 Å off the site, and DFT the lowest one or two that stayed within 2.4 Å of it and left the other atoms on theirs. Any structure in which whole planes of the film had slid was set aside, even if lower, since these values are for the unfaulted film. The guest may be lower between the atoms, on top of the face, or where a neighbour has filled the site, none of which is sought here, and nor is any barrier.", "known_errors": ["Our check against measurements, mostly quoted ones, had only lone atoms in pure metals, with no halogen and only two on a lattice site. It added the interstitials' zero-point energies. For the deepest H's energy against the enthalpy of solution in the bulk, in 14 cases (H), rev-vdW-DF2 was off by a mean 0.11 eV (24% of their mean size), and by 21% in the changes between them, which met our mark. The first figure is 42% in RPBE, 52% in BEEF-vdW and 23% in r²SCAN+rVV10. For the face's state against the deepest, beside the enthalpy of segregation, in 15 cases (C, S, Si and H), rev-vdW-DF2 was off by a mean 0.29 eV (23% of their mean size), and by 56% in the changes between them, which missed our mark. The first figure is 25% in RPBE, 25% in BEEF-vdW and 30% in r²SCAN+rVV10. Those on a lattice site were off by 0.70 eV (50%) and 0.75 eV (79%), against measurements that we had marked beforehand as weak.", "In random samples, the differences between a case's states and tops moved by a mean 0.01 eV (1% of their mean size) and at most 0.10 eV, in 174 cases, with two more k-points each way in rev-vdW-DF2. Lone atoms' formation energies then moved by a mean 0.01 eV (1% of their mean size) and at most 0.14 eV, in 171 cases. The Bader charges' grid wasn't tested.", "Our DFT code, a second code with its own datasets, differed on the energies between states and tops by a mean 0.02 eV (1% of their mean size) and at most 0.14 eV, in 122 cases, and in r²SCAN+rVV10 by a mean 0.02 eV (1% of their mean size) and at most 0.15 eV, in 122 cases. It didn't repeat the formation energies.", "On lattice sites, a larger slab moved those differences in rev-vdW-DF2 by a mean 0.11 eV (13% of their mean size) and at most 0.53 eV, in 18 cases, and the formation energies by a mean 0.09 eV (5% of their mean size) and at most 0.59 eV, in 20 cases.", "Between the atoms, a larger slab moved those differences in rev-vdW-DF2 by a mean 0.08 eV (4% of their mean size) and at most 0.37 eV, in 9 cases, and the formation energies by a mean 0.05 eV (4% of their mean size) and at most 0.20 eV, in 9 cases.", "With three times the starts, on the same potential, 1 of 119 states and 1 of 15 tops were new or over 0.05 eV lower."], "sites": [{"site_under_the_outermost_atoms_Å": 0.2, "the_guest_lies": "in the site", "formation_energy_eV": {"rev-vdW-DF2": -1.08, "RPBE": -1.16, "BEEF-vdW": -1.06, "r²SCAN+rVV10": -1.27, "range": "0.21 eV, 18% of their mean size", "signs": "agree"}, "energy_over_that_at_4.2_Å_eV": {"rev-vdW-DF2": -0.63, "RPBE": -0.63, "BEEF-vdW": -0.65, "r²SCAN+rVV10": -0.73, "range": "0.10 eV, 15% of their mean size", "signs": "agree"}, "in_rev-vdW-DF2": {"move_off_the_site_Å": 0.12, "height_over_the_clean_face's_outermost_atoms_Å": -0.08, "nearest_neighbours_Å": {"Al": [2.52, 2.52, 2.55, 2.55, 2.56, 2.56], "Ni": [2.9, 2.9, 2.92, 2.92]}, "bader_charge_e": -2.47, "largest_move_of_a_film_atom_Å": 0.07, "it_and_its_neighbours_Å": "Pt 0.00 0.00 -0.08; Al 0.49 -1.37 -2.14; Al -0.49 1.37 -2.14; Al 1.47 2.08 0.04; Al -1.47 -2.09 0.04; Al 2.46 -0.69 0.03; Al -2.46 0.69 0.03; Ni 0.97 -2.73 -0.19; Ni -0.97 2.73 -0.19; Ni -1.94 -0.69 -2.15; Ni 1.94 0.69 -2.15"}}, {"site_under_the_outermost_atoms_Å": 2.1, "the_guest_lies": "in the site", "formation_energy_eV": {"rev-vdW-DF2": -0.59, "RPBE": -0.63, "BEEF-vdW": -0.51, "r²SCAN+rVV10": -0.67, "range": "0.16 eV, 27% of their mean size", "signs": "agree"}, "energy_over_that_at_4.2_Å_eV": {"rev-vdW-DF2": -0.14, "RPBE": -0.1, "BEEF-vdW": -0.11, "r²SCAN+rVV10": -0.14, "range": "0.04 eV, 33% of their mean size", "signs": "agree"}, "in_rev-vdW-DF2": {"move_off_the_site_Å": 0.02, "height_over_the_clean_face's_outermost_atoms_Å": -2.12, "nearest_neighbours_Å": {"Al": [2.55, 2.55, 2.56, 2.56, 2.56, 2.56, 2.68, 2.68], "Ni": [2.83, 2.83, 2.87, 2.87, 2.87, 2.87]}, "bader_charge_e": -2.58, "largest_move_of_a_film_atom_Å": 0.13, "it_and_its_neighbours_Å": "Pt 0.00 0.00 -2.12; Al -1.47 -2.09 -2.10; Al 1.47 2.09 -2.10; Al 0.49 -1.39 -4.21; Al -0.49 1.39 -4.21; Al -2.46 0.69 -2.10; Al 2.46 -0.69 -2.10; Al -0.49 1.39 0.12; Al 0.49 -1.39 0.12; Ni 1.92 0.68 -0.16; Ni -1.93 -0.68 -0.16; Ni 1.92 0.68 -4.15; Ni -1.92 -0.68 -4.15; Ni 0.96 -2.71 -2.13; Ni -0.96 2.71 -2.13"}}, {"site_under_the_outermost_atoms_Å": 4.2, "the_guest_lies": "in the site", "formation_energy_eV": {"rev-vdW-DF2": -0.45, "RPBE": -0.52, "BEEF-vdW": -0.4, "r²SCAN+rVV10": -0.53, "range": "0.13 eV, 27% of their mean size", "signs": "agree"}, "in_rev-vdW-DF2": {"move_off_the_site_Å": 0.03, "height_over_the_clean_face's_outermost_atoms_Å": -4.13, "nearest_neighbours_Å": {"Al": [2.56, 2.56, 2.57, 2.57, 2.57, 2.57, 2.58, 2.58], "Ni": [2.86, 2.86, 2.88, 2.88, 2.89, 2.89]}, "bader_charge_e": -2.73, "largest_move_of_a_film_atom_Å": 0.12, "it_and_its_neighbours_Å": "Pt 0.00 0.00 -4.13; Al 1.46 2.09 -4.14; Al -1.47 -2.09 -4.14; Al 2.47 -0.70 -4.14; Al -2.47 0.70 -4.14; Al -0.49 1.39 -6.23; Al 0.49 -1.39 -6.23; Al -0.50 1.40 -2.02; Al 0.50 -1.40 -2.02; Ni -1.92 -0.68 -2.12; Ni 1.92 0.68 -2.12; Ni -0.96 2.71 -4.12; Ni 0.96 -2.71 -4.12; Ni 1.92 0.68 -6.19; Ni -1.92 -0.68 -6.19"}}], "run_times": ["rev-vdW-DF2 single points on a crystal at several volumes in VASP, 3 runs (1 to 2 atoms): 353 to 381 s each on 16 vCPUs (AMD EPYC, Intel Xeon).", "RPBE single points on a crystal at several volumes in VASP, 3 runs (1 to 2 atoms): 21 to 41 s each on 16 vCPUs (AMD EPYC).", "BEEF-vdW single points on a crystal at several volumes in VASP, 3 runs (1 to 2 atoms): 380 to 467 s each on 16 vCPUs (AMD EPYC).", "r²SCAN+rVV10 single points on a crystal at several volumes in VASP, 3 runs (1 to 2 atoms): 86 to 132 s each on 16 vCPUs (AMD EPYC).", "a search with the learned potential PET-MAD, 4 runs (72 atoms): 41 to 61 s each on 16 vCPUs (AMD EPYC, Intel Xeon).", "rev-vdW-DF2 relaxation of a slab in VASP, with the learned potential PET-MAD choosing the steps, 5 runs (72 atoms): 675 to 826 s each on 16 vCPUs (AMD EPYC, Intel Xeon).", "rev-vdW-DF2 single point on a slab in VASP, with Bader's charges by critic2, 4 runs (72 atoms): 453 to 702 s each on 16 vCPUs (AMD EPYC, Intel Xeon).", "RPBE, BEEF-vdW and r²SCAN+rVV10 single points on a slab in VASP, 4 runs (72 atoms): 2,016 to 2,921 s each on 16 vCPUs (AMD EPYC, Intel Xeon).", "rev-vdW-DF2 test for spin in VASP, 4 runs (72 atoms): 1,270 to 1,806 s each on 16 vCPUs (AMD EPYC, Intel Xeon)."]}